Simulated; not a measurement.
{"material": "Ge/Si₀.₉₆₈₇₅Sn₀.₀₃₁₂₅ on Ge(001)", "family": "junctions of silicon, germanium and tin", "design": {"substrate": "Ge", "face": "001", "first": "Ge", "second": "Si0.96875Sn0.03125"}, "junction": "Ge/Si₀.₉₆₈₇₅Sn₀.₀₃₁₂₅ on Ge(001)", "substrate": "Ge", "face": "001", "method": "VASP. Each layer is strained to the substrate's lattice and relaxed in r²SCAN+rVV10. Its band edges are HSE06's, plus the shift that spin–orbit coupling gives the valence edge in r²SCAN. A superlattice of the two, relaxed in r²SCAN, lines them up. An alloy's conduction edge is the centre of its lowest unfolded valley. Its valence edge comes from the centre of its cell's three top levels, split again by the standard three-band formula, with its parents' calculated splitting under this strain and the cell's own strength of spin–orbit coupling.", "check_against_measurements": {"summary": "Against 19 measured junctions on (001), the barrier for holes missed by 0.10 eV on average, which passed narrowly. Most were measured by only one laboratory each, 17 have pure silicon as one side, and only three differ in tin, by up to 10%. The four barriers for electrons all join silicon to alloys with at most 35% germanium, so those in germanium-rich or tin alloys are unchecked, as are junctions of germanium with its tin alloys, the (110) face and the gaps.", "properties": {"barrier for holes": {"bar": "met", "least_change_taken_as_resolved": "0.2 eV"}, "barrier for electrons": {"bar": "missed, with only four measured junctions against the six needed, though those were 0.05 eV off on average", "least_change_taken_as_resolved": "0.2 eV"}}}, "limits": "The atoms are at rest and the interfaces abrupt. Each layer is taken as coherent and uniform, whether or not it could be grown so. This method's gaps are mostly too small, by up to about 0.3 eV in cubic III–V compounds, 0.5 in cubic II–VI ones and 0.9 in ZnO, so it can close a narrow gap that is really open. Against the centre of the top levels in cells of 256 atoms, in r²SCAN without spin–orbit coupling, an alloy's valence edge was mostly within 0.04 eV, but up to 0.12 too low in alloys of very unlike anions, whose highest, partly localised level lay up to 0.18 above it. The small cell also mixes the valleys, so the conduction edge can lie 0.3 eV above the cell's lowest level, and is then uncertain by about 0.1.", "definition": "A barrier is the step in energy that a carrier meets in passing from the first layer into the second, as the mean of the superlattice's two interfaces. For electrons it is the second layer's conduction edge less the first's, and for holes the first layer's valence edge less the second's.", "barriers_eV": {"HSE06": {"electrons": -0.696, "holes": 0.388}, "HSE06 with spin–orbit coupling": {"electrons": -0.696, "holes": 0.481}}, "alignment_as_calculated": "of type II, with electrons in the second layer and holes in the first, whose edges lie 0.02 eV apart (within the method's error of touching)", "first_layer": {"material": "Ge", "cell": "four atoms", "unstrained_a_by_Vegards_law_A": 5.65, "mean_strain_in_plane_percent": 0.0, "strain_along_growth_axis_percent": 0.0, "mean_tensile_stress_in_plane_GPa": -0.0, "mean_bond_lengths_A": {"Ge–Ge": 2.447}, "band_gap_eV": {"HSE06": 0.812, "HSE06 with spin–orbit coupling": 0.716}, "HSE06_valleys_above_conduction_edge_eV": {"L": [-0.0, -0.0, 0.0, 0.0], "Γ": [0.09], "Δ": [0.24, 0.24, 0.24], "X": [0.44, 0.44, 0.44]}, "r2SCAN_splitting_of_top_two_valence_bands_eV": 0.0, "structure_before_relaxing": {"cell_A": [[3.995, 0.0, 0.0], [0.0, 3.995, 0.0], [0.0, 0.0, 5.65]], "symbols": ["Ge", "Ge", "Ge", "Ge"], "positions_A": [[0.0, 0.0, 0.706], [1.998, 0.0, 2.119], [1.998, 1.998, 3.531], [0.0, 1.998, 4.944]]}, "structure_after_relaxing": {"cell_A": [[3.995, 0.0, 0.0], [0.0, 3.995, 0.0], [0.0, 0.0, 5.65]], "symbols": ["Ge", "Ge", "Ge", "Ge"], "positions_A": [[0.0, 0.0, 0.706], [1.998, 0.0, 2.119], [1.998, 1.998, 3.531], [0.0, 1.998, 4.944]]}}, "second_layer": {"material": "Si0.96875Sn0.03125", "cell": "one special quasirandom structure of 32 atoms", "unstrained_a_by_Vegards_law_A": 5.466, "mean_strain_in_plane_percent": 3.37, "strain_along_growth_axis_percent": -2.56, "mean_tensile_stress_in_plane_GPa": 5.5, "mean_bond_lengths_A": {"Si–Si": 2.392, "Si–Sn": 2.549}, "band_gap_eV": {"HSE06": 0.503, "HSE06 with spin–orbit coupling": 0.5}, "HSE06_valleys_above_conduction_edge_eV": {"Δ": [0.55, 0.55, 0.0], "X": [0.66, 0.66, 0.19], "L": [1.04, 1.04, 1.04, 1.04], "Γ": [2.24]}, "splitting_of_top_two_valence_bands_from_its_parents_under_this_strain_eV": 0.4, "small_cells_own_highest_level_above_the_valence_edge_eV": -0.036, "structure_before_relaxing": {"cell_A": [[7.99, 0.0, 0.0], [0.0, 7.99, 0.0], [0.0, 0.0, 10.597]], "symbols": ["Si", "Si", "Si", "Si", "Si", "Si", "Si", "Si", "Si", "Si", "Si", "Si", "Si", "Si", "Si", "Si", "Si", "Si", "Si", "Si", "Si", "Si", "Si", "Si", "Si", "Si", "Si", "Si", "Si", "Sn", "Si", "Si"], "positions_A": [[0.0, 0.0, 0.662], [1.998, 0.0, 1.987], [1.998, 1.998, 3.312], [0.0, 1.998, 4.636], [0.0, 0.0, 5.961], [1.998, 0.0, 7.285], [1.998, 1.998, 8.61], [0.0, 1.998, 9.935], [0.0, 3.995, 0.662], [1.998, 3.995, 1.987], [1.998, 5.993, 3.312], [0.0, 5.993, 4.636], [0.0, 3.995, 5.961], [1.998, 3.995, 7.285], [1.998, 5.993, 8.61], [0.0, 5.993, 9.935], [3.995, 0.0, 0.662], [5.993, 0.0, 1.987], [5.993, 1.998, 3.312], [3.995, 1.998, 4.636], [3.995, 0.0, 5.961], [5.993, 0.0, 7.285], [5.993, 1.998, 8.61], [3.995, 1.998, 9.935], [3.995, 3.995, 0.662], [5.993, 3.995, 1.987], [5.993, 5.993, 3.312], [3.995, 5.993, 4.636], [3.995, 3.995, 5.961], [5.993, 3.995, 7.285], [5.993, 5.993, 8.61], [3.995, 5.993, 9.935]]}, "structure_after_relaxing": {"cell_A": [[7.99, 0.0, 0.0], [0.0, 7.99, 0.0], [0.0, 0.0, 10.652]], "symbols": ["Si", "Si", "Si", "Si", "Si", "Si", "Si", "Si", "Si", "Si", "Si", "Si", "Si", "Si", "Si", "Si", "Si", "Si", "Si", "Si", "Si", "Si", "Si", "Si", "Si", "Si", "Si", "Si", "Si", "Sn", "Si", "Si"], "positions_A": [[0.02, -0.0, 0.694], [1.998, -0.0, 1.997], [1.998, 1.978, 3.301], [0.02, 1.983, 4.633], [0.005, 0.0, 5.992], [1.998, 0.0, 7.323], [1.998, 1.993, 8.654], [0.015, 1.977, 10.013], [-0.002, 3.995, 0.665], [1.998, 3.995, 1.992], [1.998, 6.012, 3.301], [0.02, 6.008, 4.633], [0.116, 3.995, 5.899], [1.998, 3.995, 7.32], [1.998, 5.997, 8.654], [0.015, 6.013, 10.013], [3.975, -0.0, 0.694], [5.993, 0.0, 2.002], [5.993, 2.0, 3.329], [3.975, 1.983, 4.633], [3.991, 0.0, 5.992], [5.993, -0.0, 7.326], [5.993, 1.881, 8.747], [3.98, 1.977, 10.013], [3.997, 3.995, 0.665], [5.993, 3.995, 1.997], [5.993, 5.991, 3.329], [3.975, 6.008, 4.633], [3.879, 3.995, 5.899], [5.993, 3.995, 7.323], [5.993, 6.109, 8.747], [3.98, 6.013, 10.013]]}}, "superlattice_before_relaxing": {"cell_A": [[7.99, 0.0, 0.0], [0.0, 7.99, 0.0], [0.0, 0.0, 32.927]], "symbols": ["Ge", "Ge", "Ge", "Ge", "Ge", "Ge", "Ge", "Ge", "Ge", "Ge", "Ge", "Ge", "Ge", "Ge", "Ge", "Ge", "Ge", "Ge", "Ge", "Ge", "Ge", "Ge", "Ge", "Ge", "Ge", "Ge", "Ge", "Ge", "Ge", "Ge", "Ge", "Ge", "Ge", "Ge", "Ge", "Ge", "Ge", "Ge", "Ge", "Ge", "Ge", "Ge", "Ge", "Ge", "Ge", "Ge", "Ge", "Ge", "Si", "Si", "Si", "Si", "Si", "Si", "Si", "Si", "Si", "Si", "Si", "Si", "Si", "Si", "Si", "Si", "Si", "Si", "Si", "Si", "Si", "Si", "Si", "Si", "Si", "Si", "Si", "Si", "Si", "Sn", "Si", "Si", "Si", "Si", "Si", "Si", "Si", "Si", "Si", "Si", "Si", "Si", "Si", "Si", "Si", "Si", "Si", "Si"], "positions_A": [[7.99, 7.99, 0.706], [1.998, 7.99, 2.119], [1.998, 1.998, 3.531], [7.99, 1.998, 4.944], [7.99, 7.99, 6.356], [1.998, 7.99, 7.769], [1.998, 1.998, 9.181], [7.99, 1.998, 10.594], [7.99, 7.99, 12.006], [1.998, 7.99, 13.419], [1.998, 1.998, 14.831], [7.99, 1.998, 16.244], [7.99, 3.995, 0.706], [1.998, 3.995, 2.119], [1.998, 5.993, 3.531], [7.99, 5.993, 4.944], [7.99, 3.995, 6.356], [1.998, 3.995, 7.769], [1.998, 5.993, 9.181], [7.99, 5.993, 10.594], [7.99, 3.995, 12.006], [1.998, 3.995, 13.419], [1.998, 5.993, 14.831], [7.99, 5.993, 16.244], [3.995, 7.99, 0.706], [5.993, 7.99, 2.119], [5.993, 1.998, 3.531], [3.995, 1.998, 4.944], [3.995, 7.99, 6.356], [5.993, 7.99, 7.769], [5.993, 1.998, 9.181], [3.995, 1.998, 10.594], [3.995, 7.99, 12.006], [5.993, 7.99, 13.419], [5.993, 1.998, 14.831], [3.995, 1.998, 16.244], [3.995, 3.995, 0.706], [5.993, 3.995, 2.119], [5.993, 5.993, 3.531], [3.995, 5.993, 4.944], [3.995, 3.995, 6.356], [5.993, 3.995, 7.769], [5.993, 5.993, 9.181], [3.995, 5.993, 10.594], [3.995, 3.995, 12.006], [5.993, 3.995, 13.419], [5.993, 5.993, 14.831], [3.995, 5.993, 16.244], [0.02, 0.0, 17.644], [1.998, 0.0, 18.947], [1.998, 1.978, 20.251], [0.02, 1.983, 21.583], [0.005, 0.0, 22.942], [1.998, 0.0, 24.273], [1.998, 1.993, 25.604], [0.015, 1.977, 26.963], [7.988, 3.995, 17.615], [1.998, 3.995, 18.942], [1.998, 6.012, 20.251], [0.02, 6.008, 21.583], [0.116, 3.995, 22.849], [1.998, 3.995, 24.27], [1.998, 5.997, 25.604], [0.015, 6.013, 26.963], [3.975, 0.0, 17.644], [5.993, 0.0, 18.952], [5.993, 2.0, 20.279], [3.975, 1.983, 21.583], [3.991, 0.0, 22.942], [5.993, 0.0, 24.276], [5.993, 1.881, 25.697], [3.98, 1.977, 26.963], [3.997, 3.995, 17.615], [5.993, 3.995, 18.947], [5.993, 5.991, 20.279], [3.975, 6.008, 21.583], [3.879, 3.995, 22.849], [5.993, 3.995, 24.273], [5.993, 6.109, 25.697], [3.98, 6.013, 26.963], [0.02, 0.0, 28.295], [1.998, 0.0, 29.599], [1.998, 1.978, 30.902], [0.02, 1.983, 32.235], [7.988, 3.995, 28.267], [1.998, 3.995, 29.594], [1.998, 6.012, 30.902], [0.02, 6.008, 32.235], [3.975, 0.0, 28.295], [5.993, 0.0, 29.604], [5.993, 2.0, 30.931], [3.975, 1.983, 32.235], [3.997, 3.995, 28.267], [5.993, 3.995, 29.599], [5.993, 5.991, 30.931], [3.975, 6.008, 32.235]]}, "superlattice_after_relaxing": {"cell_A": [[7.99, 0.0, 0.0], [0.0, 7.99, 0.0], [0.0, 0.0, 32.927]], "symbols": ["Ge", "Ge", "Ge", "Ge", "Ge", "Ge", "Ge", "Ge", "Ge", "Ge", "Ge", "Ge", "Ge", "Ge", "Ge", "Ge", "Ge", "Ge", "Ge", "Ge", "Ge", "Ge", "Ge", "Ge", "Ge", "Ge", "Ge", "Ge", "Ge", "Ge", "Ge", "Ge", "Ge", "Ge", "Ge", "Ge", "Ge", "Ge", "Ge", "Ge", "Ge", "Ge", "Ge", "Ge", "Ge", "Ge", "Ge", "Ge", "Si", "Si", "Si", "Si", "Si", "Si", "Si", "Si", "Si", "Si", "Si", "Si", "Si", "Si", "Si", "Si", "Si", "Si", "Si", "Si", "Si", "Si", "Si", "Si", "Si", "Si", "Si", "Si", "Si", "Sn", "Si", "Si", "Si", "Si", "Si", "Si", "Si", "Si", "Si", "Si", "Si", "Si", "Si", "Si", "Si", "Si", "Si", "Si"], "positions_A": [[7.989, 7.99, 0.66], [1.998, 7.99, 2.084], [1.998, 1.997, 3.505], [7.991, 1.997, 4.925], [7.991, 7.99, 6.345], [1.998, 7.99, 7.762], [1.998, 1.997, 9.18], [7.992, 1.997, 10.601], [7.992, 7.99, 12.021], [1.998, 7.99, 13.444], [1.998, 1.999, 14.86], [7.984, 2.002, 16.277], [7.985, 3.995, 0.67], [1.998, 3.995, 2.088], [1.998, 5.994, 3.505], [7.991, 5.994, 4.925], [7.99, 3.995, 6.343], [1.998, 3.995, 7.762], [1.998, 5.993, 9.18], [7.992, 5.993, 10.601], [7.992, 3.995, 12.018], [1.998, 3.995, 13.439], [1.998, 5.991, 14.86], [7.984, 5.988, 16.277], [3.997, 7.99, 0.66], [5.993, 7.99, 2.087], [5.993, 1.996, 3.508], [3.995, 1.997, 4.925], [3.995, 7.99, 6.345], [5.993, 7.99, 7.763], [5.993, 1.997, 9.182], [3.994, 1.997, 10.601], [3.994, 7.99, 12.021], [5.993, 7.99, 13.438], [5.993, 2.003, 14.848], [4.002, 2.002, 16.277], [4.0, 3.995, 0.67], [5.993, 3.995, 2.096], [5.993, 5.995, 3.508], [3.995, 5.994, 4.925], [3.995, 3.995, 6.343], [5.993, 3.995, 7.762], [5.993, 5.993, 9.182], [3.994, 5.993, 10.601], [3.993, 3.995, 12.018], [5.993, 3.995, 13.429], [5.993, 5.988, 14.848], [4.002, 5.988, 16.277], [-0.012, -0.0, 17.629], [1.998, -0.0, 18.907], [1.998, 1.967, 20.244], [0.024, 1.977, 21.586], [0.005, -0.0, 22.949], [1.998, -0.0, 24.277], [1.998, 1.993, 25.604], [0.02, 1.974, 26.967], [7.988, 3.995, 17.65], [1.998, 3.995, 18.96], [1.998, 6.023, 20.244], [0.024, 6.013, 21.586], [0.12, 3.995, 22.847], [1.998, 3.995, 24.27], [1.998, 5.998, 25.604], [0.02, 6.017, 26.967], [4.007, -0.0, 17.629], [5.993, -0.0, 18.965], [5.993, 1.997, 20.292], [3.971, 1.977, 21.586], [3.99, -0.0, 22.949], [5.993, -0.0, 24.283], [5.993, 1.878, 25.706], [3.975, 1.974, 26.967], [3.998, 3.995, 17.65], [5.993, 3.995, 18.97], [5.993, 5.994, 20.292], [3.971, 6.013, 21.586], [3.875, 3.995, 22.847], [5.993, 3.995, 24.277], [5.993, 6.113, 25.706], [3.975, 6.017, 26.967], [0.031, 0.0, 28.308], [1.998, 0.0, 29.645], [1.998, 2.009, 30.929], [-0.004, 2.004, 32.23], [7.991, 3.995, 28.261], [1.998, 3.995, 29.587], [1.998, 5.981, 30.929], [-0.004, 5.987, 32.23], [3.965, 0.0, 28.308], [5.993, 0.0, 29.592], [5.993, 2.0, 30.909], [3.999, 2.004, 32.23], [3.994, 3.995, 28.261], [5.993, 3.995, 29.582], [5.993, 5.99, 30.909], [3.999, 5.987, 32.23]]}, "run_times": ["r²SCAN+rVV10 relaxation of a strained layer in VASP, 2 runs (4 to 32 atoms): 76 to 864 s each on 16 vCPUs (AMD EPYC, Intel Xeon).", "r²SCAN and HSE06 levels of a strained layer in VASP, 2 runs (4 to 32 atoms): 237 to 339 s each on 16 vCPUs (Intel Xeon).", "r²SCAN levels of a strained layer, without and with spin–orbit coupling, in VASP, 2 runs (4 to 32 atoms): 44 to 211 s each on 16 vCPUs (AMD EPYC).", "r²SCAN relaxation of the superlattice in VASP (96 atoms): 996 s on 60 vCPUs (AMD EPYC)."]}